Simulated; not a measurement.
{"title": "Selective deposition: MoCl₅ [molybdenum pentachloride] on a layer of the inhibitor SiMe₂(nBu)(NMe₂) [butyl(dimethylamino)dimethylsilane] on bare Mo(110)", "layer": {"each_molecule_binds_by": "SiMe₂(nBu)(NMe₂) → SiC₈H₂₀N* + ½ H₂", "molecules_in_the_full_cell": 3, "molecules_per_nm2": 2.0, "note": "The layer is taken as given here, whether or not it would form and last at a process's temperature."}, "notation": "A star marks what is bound to the surface, and an inhibitor's group is written as its formula in square brackets.", "series": [{"series": "Selective deposition: MoCl₅ [molybdenum pentachloride] on a layer of SiMe₂(nBu)(NMe₂) [butyl(dimethylamino)dimethylsilane] on each surface", "what_changes": "the surface"}, {"series": "Selective deposition: each precursor on a layer of SiMe₂(nBu)(NMe₂) [butyl(dimethylamino)dimethylsilane] on bare Mo(110)", "what_changes": "the precursor"}, {"series": "Selective deposition: MoCl₅ [molybdenum pentachloride] on a layer of each inhibitor on bare Mo(110)", "what_changes": "the inhibitor"}], "method": {"slab": "The slab was cut from the bulk crystal, with 4 atomic layers. The lowest 2 are held at the bulk's places. Its pattern was then repeated in a wider cell. Learned potentials proposed the layer's packing. For this record DFT relaxed all but the 44 held atoms of the slab's 178 (Mo₈₈Si₃C₂₄H₆₀N₃), in a periodic cell of 12.96 by 13.34 Å at 117° (1.54 nm²) that is 27.5 Å high. Those atoms and that height are the full layer's.", "dft": "Plane-wave PAW DFT, with a cutoff of 510 eV (around which the plane waves fade out), a 2×2 mesh of k-points shifted from Γ by 0.5 and 0.5 of a step, Gaussian smearing of 0.2 eV and a dipole correction. Each gas is one molecule in a box, at the same cutoff. Structures were converged on r²SCAN+rVV10's own forces, to 0.05 eV/Å, or at worst 0.1, unless a doubt says otherwise, by our optimiser, in which a learned potential only chooses the next point. Each energy is then a single point with a search for lower electronic states, magnetic ones included. The values in optB88-vdW and rev-vdW-DF2 are such single points on r²SCAN+rVV10's structures, and not those methods' own minima or saddles.", "search": "The structures were proposed by the potential PET-MAD (PET-MAD-S 1.6, learned from r²SCAN without spin), with D3(BJ) added. For binding, the whole precursor was dropped on the layer from up to 32 starts, and the lowest were briefly annealed with the layer. A reaction's own start counts as bound too, unless the potential's way in to it has a hump that would hinder it. A lower start behind such a hump is noted, or listed as a reaction if it binds by over 1.8 eV. Each search's energies count from the lowest, in DFT, of a few forms of the layer alone, among them any lower one that it had itself made. These reactions were searched, unless a note says otherwise: the sort that is fastest on the clean face and up to two others, at the roomiest places that the layer leaves, and the likeliest of a few sorts of attack on the inhibitor. For each, the precursor was lowered into the layer from up to 32 starts, held with its bonds half made, and annealed. The lowest structures were climbed to saddles, or scanned along those bonds. Where the top was low, the precursor was also drawn back out by stages, to look for a higher point on its way in. DFT then converged the best path's top and its products, but didn't follow the path between them. A saddle has a negative curvature in DFT along the reacting bonds, and may have soft unstable motions besides. Where none was reached, the top is a structure that springs held, without the springs' energy, which can lie above or below the true saddle. Where the way in has a top too, the values are for the one whose free energy at 500 K is estimated to be higher, and each rate takes whichever is higher by its own method and temperature. A second learned potential also annealed some of the best structures, and its structure is used where DFT found that clearly lower. A lower pose or path, or another reaction altogether, may exist.", "warnings": "The optimiser's points go through the program's interface for dynamics, which can warn of a trajectory's energy whenever the search jumps to an unrelated structure. A real change of electronic state at a given structure shows against its single point, and is then listed as a doubt.", "states": "All of these are r²SCAN+rVV10's, unless a key names another method. An atom's number is its place in the cell, and a bonded neighbour is any atom within about 1.3 times the sum of the covalent radii, which at a saddle can be a mere contact. Energies count from the surface before the step, with any arriving gas far away. Atoms' moments are Hirshfeld's. The dipole is the whole cell's, and is positive where its positive end is on top. The room above a site is the mean distance to the inhibitors' nearest heavy atom from points 1.5, 3 and 4.5 Å above it, each counted up to 6 Å. Positions are those of the precursor and the atoms that hold it, with the vacuum along +z.", "rates": "Rates are by transition-state theory, from each named method's energies on r²SCAN+rVV10's structures, with a value for each temperature. The spread is the range of the methods' logarithms. rev-vdW-DF2 and optB88-vdW are close kin, so their agreement shows little. Gases are ideal, with their translation, rigid rotation, symmetry number and spin. Vibrations from the clean face are r²SCAN+rVV10's harmonic ones for the same sort of state without the inhibitor, so they leave out any entropy that crowding takes. Estimated vibrations come from a rule of ours, which turns a gas's rigid motions into soft vibrations and is fitted to calculated ones, so their prefactors are only typical ones. On 919 calculated states, most of them outside that fit, it misses the free energy's thermal part by 12% on average (about 13-fold in a rate at 280 °C), and by far more with bulky ligands, so it's shifted to match a like calculated state where there is one. Every site is taken to cover 0.2 nm², to match the calculated one, to ignore its neighbours and to trap each molecule that strikes it while it's empty. Desorption follows from that by detailed balance. “At once” marks a constant over kT/h, about 10¹³ s⁻¹, where this theory fails and no spread is given. A reaction's rate is how fast an unreacted site is converted for good, if that were its only reaction. A product can fall back until its by-product leaves, or until a further step uses it up, which is assumed to take a second. Only the time that a site spends unreacted is counted, so a rate can exceed that step's. A reaction with no barrier, whose product lies below the bound molecule, is taken straight from the gas, with no wait as that molecule, so its rate is an upper limit. The rate includes the wait for a molecule, so it can't exceed the collisions, and methods that all reach that limit may still differ on the barrier. Tunnelling, other conformers and a weakly bound molecule's free gliding are left out, so the spread isn't the whole error. These are single steps on an ideal face, and not rates of growth."}, "known_errors": ["This method's transition states missed our check against measurements: r²SCAN+rVV10 put 18 of 19, mostly of small molecules on silicon and metals, lower against the gas than experiments do, and was off by 0.38 eV on average (76% of their mean size, or 3.7 decades in a rate at 250 °C), and rev-vdW-DF2 by 0.30 eV (59%). A second check judged r²SCAN+rVV10's mean errors by pass marks that we fixed beforehand. Its measurements are mostly of small molecules, and its desorptions mostly of weakly bound ones, near 200 K. The 55 free-energy barriers to desorption from metals were 22% off, mostly too high, which passes, but is no better than guessing one value for all (rev-vdW-DF2 was 30% off, mostly too low, and misses). Without Au and Ag r²SCAN+rVV10's error is 32%, which would miss. The 31 on bare oxides and graphite were 18% off, which passes (rev-vdW-DF2 was 29% off, and misses). The 20 prefactors of desorption were 1.5 decades off, mostly too high, which only just passes, but is no better than guessing one value for all. The 16 free-energy barriers to a first reaction on metals were 26% off, mostly too low, which misses (rev-vdW-DF2 was 26% off, mostly too low, and misses). The 14 free-energy barriers to a layer's decomposition on metals were 51% off, mostly too high, which misses, and is no better than guessing one value for all (rev-vdW-DF2 was 50% off, and misses). The worst was four times too high, in a perfect layer that left its fragments no free site, and 3 more layers gave no value. The 10 chances that a precursor reacts at a collision were 4.2 decades off, too high in 8, which misses, and is no better than guessing one value for all (rev-vdW-DF2 was 4.0 decades off, too high in 8, and misses). About half of those references are our estimates from the dose that saturates a face, whereas the calculation is for its best site. The 12 chances that H₂ or CH₄ reacts at a collision with a metal were 1.6 decades off, too high in 12, which passes (rev-vdW-DF2 was 1.0 decades off, too high in 10, and passes). The 43 full layers' densities were 27% off, which misses. On metals the outcome was right for 42 of 43 molecules that react on heating, and 18 of 27 that leave whole, which misses. Another 5 of its slowest cases hadn't ended. No rate was checked for a precursor of Mo, Ru or Hf, on a native oxide, or for any precursor on a layer.", "The layer is one packing in a small periodic cell, on an ideal slab, and a missing molecule repeats in every cell. A real layer has a range of gaps, and boundaries and dirt, and can spread aside to make room. A co-reactant can also change it, as by hydrolysing a silane's remaining ligands. So these numbers don't say whether a real film grows. No barrier in a layer has been checked against a measurement.", "Forty cases on layers were searched again, from another seed and with twice the effort. In r²SCAN+rVV10, 76 bound states moved by 0.06 eV on average (5% of the binding), and three were lower by 0.2 to 0.9 eV. 126 reactions' tops moved by 0.15 eV (13% of their mean distance from the gas's level): 12 were lower by 0.2 to 1.3 eV, and 14 higher by 0.2 to 1.0. So the fastest rate at 250 °C moved over a hundredfold on 17 of 75 faces. Both searches share their potentials and their rules for sites, and can miss the same path.", "Outside the rates, energies are electronic ones, extrapolated to no smearing, with no zero-point, thermal or entropy terms and no spin–orbit coupling. They hold for this slab and coverage, and the slab's size wasn't varied for this case.", "These are calculated steps on ideal slabs, and no forecast of whether or where a film grows, even where the methods agree. A rule that we built on such steps called 22 of 50 published cases of selective deposition rightly (44%), where always saying “no selectivity” gets 25."], "on_the_full_layer": {"the_layer_alone": {"room_above_the_roomiest_site_Å": 2.2, "work_function_eV": 2.72, "dipole_e_Å": 1.82}, "binding": {"doubts": ["Some of these results are doubtful; see the notes after them."], "value": {"quantity": "adsorption energy of the whole precursor, which is negative where it binds", "eV": {"r²SCAN+rVV10": -2.58, "optB88-vdW": -2.3, "rev-vdW-DF2": -2.06}, "agreement": "The slab's 3 methods with dispersion agree on the sign, and span 0.52 eV, or 20% of r²SCAN+rVV10's value."}, "held_by": "the charge that it has traded with the surface, with no bond or hydrogen bond, going by distances", "shortest_distances_Å": {"its Cl to an inhibitor's H": 2.48}, "height_of_its_Mo_above_the_undisturbed_layer's_highest_heavy_atom_Å": -0.4, "bader_charge_of_the_bound_molecule_e": -0.9, "notes_on_the_results": {"doubts": ["The bound precursor is partly or wholly an ion, with no bond to the face or the layer. Such ions repel, so this binding holds only for about one to a cell, and doesn't show that they would fill the sites. No hybrid checked that transfer of charge, which semilocal functionals tend to overstate."]}}, "reactions": [{"sort": "scission of its Mo–Cl bond", "equation": "MoCl₅ → MoCl₄* + Cl*, where the product has changes beyond this equation (1 more Cl parted from the Mo)", "outcome": "No barrier to the change of bonds was calculated, since in the learned potential this path's top lay over 0.4 eV under the gas, and the precursor didn't stay whole at its start.", "doubts": ["Some of these results are doubtful; see the notes after them."], "values": [{"quantity": "reaction energy with all the products on the surface, from the layer and the gas apart", "eV": {"r²SCAN+rVV10": -6.5, "optB88-vdW": -5.97, "rev-vdW-DF2": -5.98}, "agreement": "The slab's 3 methods with dispersion agree on the sign, and span 0.53 eV, or 8% of r²SCAN+rVV10's value."}], "states": [{"state": "the products on the surface", "energy_eV": -6.5, "lengths_Å": {"Mo179–Cl181": 3.51, "Mo179–Mo70": 2.55, "Cl181–Mo80": 2.61}, "height_of_its_Mo_above_the_undisturbed_layer's_highest_heavy_atom_Å": -5.0, "bonded_neighbours_Å": {"Mo70": "11 Mo at 2.55 to 3.28, Cl183 2.66", "Mo80": "Cl181 2.61, 10 Mo at 2.62 to 3.21", "Mo179": "Cl180 2.37, Cl183 2.45, Cl182 2.58, Mo73 2.51, Mo70 2.55, Mo74 2.60, Mo69 3.05", "Cl181": "Mo85 2.45, Mo74 2.60, Mo80 2.61"}, "bader_charges_e": {"Mo70": 0.1, "Mo80": 0.13, "Mo179": 0.75, "Cl181": -0.65}, "work_function_eV": 3.5, "dipole_e_Å": 1.14}], "positions_Å": {"the products on the surface": "Mo67 6.21 6.43 12.75; Mo69 3.86 8.57 12.57; Mo70 3.49 5.89 12.66; Mo72 1.60 10.79 12.64; Mo73 1.13 8.17 12.57; Mo74 0.86 5.45 12.87; Mo78 -1.53 7.56 12.66; Mo79 -1.99 4.80 12.56; Mo80 3.03 3.29 12.63; Mo85 0.29 2.58 12.61; Mo179 2.16 6.98 14.53; Cl180 1.68 6.36 16.77; Cl181 1.34 3.57 14.59; Cl182 1.59 9.47 14.84; Cl183 4.59 7.27 14.64; Cl184 -1.05 5.95 14.56"}, "notes_on_the_results": {"doubts": ["The search moved inhibitors by up to 4.8 Å across the face, and the energies include that. No barrier to those moves was calculated, so the layer may block more than this shows.", "Bonds that the equation doesn't show have changed in the products on the surface (Mo179–Cl184 parted), and its energy includes that."]}}], "not_searched": ["No further reaction was searched, since in the learned potential the precursor reacts freely with the face itself."], "rates": {"celsius": [250, 400, 550], "gas_pressure_Pa": 10, "log10_collisions_with_a_site_per_second": [4.1, 4.1, 4.0], "the_whole_molecule": {"vibrations": "estimated", "entropy_of_adsorption_J_per_mol_K_at_400_C_and_1_bar": -172, "desorption": {"log10_prefactor_per_second_at_400_C": 16.8, "arrhenius_activation_energy_eV_at_400_C": {"r²SCAN+rVV10": 2.43, "rev-vdW-DF2": 1.91, "optB88-vdW": 2.15}, "log10_rate_constant_per_second": {"r²SCAN+rVV10": [-6.6, -1.4, 1.9], "rev-vdW-DF2": [-1.6, 2.5, 5.1], "optB88-vdW": [-3.9, 0.7, 3.6], "spread": [5.0, 3.9, 3.2]}}, "log10_share_of_sites_taken_if_it_did_not_react": {"r²SCAN+rVV10": [0.0, 0.0, 0.0], "rev-vdW-DF2": [0.0, 0.0, -1.1], "optB88-vdW": [0.0, 0.0, -0.1], "spread": [0.0, 0.0, 1.1]}}, "reactions": [{"equation": "MoCl₅ → MoCl₄* + Cl*, where the product has changes beyond this equation (1 more Cl parted from the Mo)", "note": "No barrier was found on the path to its product, so its rate is an upper limit.", "vibrations": "from the clean face and estimated", "log10_chance_that_a_colliding_molecule_reacts_before_it_leaves": {"r²SCAN+rVV10": [0.0, 0.0, 0.0], "rev-vdW-DF2": [0.0, 0.0, 0.0], "optB88-vdW": [0.0, 0.0, 0.0], "spread": [0.0, 0.0, 0.0]}, "log10_rate_per_site_per_second": {"r²SCAN+rVV10": [4.1, 4.1, 4.0], "rev-vdW-DF2": [4.1, 4.1, 4.0], "optB88-vdW": [4.1, 4.1, 4.0], "spread": [0.0, 0.0, 0.0]}}]}}, "on_the_layer_with_one_molecule_missing": {"the_layer_alone": {"room_above_the_roomiest_site_Å": 3.3, "work_function_eV": 3.19, "dipole_e_Å": 1.43}, "binding": {"value": {"quantity": "adsorption energy of the whole precursor, which is negative where it binds", "eV": {"r²SCAN+rVV10": -6.77, "optB88-vdW": -6.22, "rev-vdW-DF2": -6.25}, "agreement": "The slab's 3 methods with dispersion agree on the sign, and span 0.55 eV, or 8% of r²SCAN+rVV10's value."}, "held_by": "bonding of its Mo to the face's Mo and bonding of its Cl to the face's Mo", "shortest_distances_Å": {"its Mo to the face's Mo": 2.53}, "height_of_its_Mo_above_the_undisturbed_layer's_highest_heavy_atom_Å": -2.6, "bader_charge_of_the_bound_molecule_e": -2.17}, "reactions": [{"sort": "scission of its Mo–Cl bond", "equation": "MoCl₅ → MoCl₄* + Cl*, where the product has changes beyond this equation (1 more Cl parted from the Mo)"}, {"sort": "the reaction of a pose as DFT relaxed it", "equation": "MoCl₅ → its products* (Mo–Cl parted)", "outcome": "A pose that the learned potential had reached from the gas, with springs keeping the precursor whole, reacted as DFT relaxed it. No barrier before that pose was searched for.", "values": [{"quantity": "reaction energy with all the products on the surface, from the layer and the gas apart", "eV": {"r²SCAN+rVV10": -7.52, "optB88-vdW": -6.93, "rev-vdW-DF2": -6.97}, "agreement": "The slab's 3 methods with dispersion agree on the sign, and span 0.59 eV, or 8% of r²SCAN+rVV10's value."}], "states": [{"state": "the products on the surface", "energy_eV": -7.52, "height_of_its_Mo_above_the_undisturbed_layer's_highest_heavy_atom_Å": -2.8, "bonded_neighbours_Å": {"Mo149": "Cl150 2.40, Cl154 2.43, Cl153 2.70, Mo75 2.43, Mo67 2.53, Mo70 2.67, Mo80 3.42"}, "bader_charges_e": {"Mo149": 0.75}, "work_function_eV": 3.76, "dipole_e_Å": 0.92}], "positions_Å": {"the products on the surface": "Mo67 6.03 6.56 12.72; Mo69 3.78 8.61 12.62; Mo70 3.47 5.87 12.73; Mo71 8.04 1.63 12.59; Mo75 5.77 3.69 12.63; Mo76 5.25 0.96 12.62; Mo80 3.05 3.26 12.62; Mo83 8.76 7.02 12.62; Mo84 8.39 4.37 12.58; Mo87 6.57 9.30 12.63; Mo149 5.21 5.04 14.57; Cl150 5.53 5.07 16.95; Cl151 6.44 2.00 14.52; Cl152 5.39 8.33 14.56; Cl153 7.81 5.78 14.67; Cl154 2.91 4.37 14.92"}}], "not_searched": ["No further reaction was searched, since in the learned potential the precursor reacts freely with the face itself."], "note_on_the_rates": "The bound precursor hardly leaves at these temperatures, so its metal is taken up however slowly it then reacts.", "rates": {"celsius": [250, 400, 550], "gas_pressure_Pa": 10, "log10_collisions_with_a_site_per_second": [4.1, 4.1, 4.0], "the_whole_molecule": {"vibrations": "estimated", "entropy_of_adsorption_J_per_mol_K_at_400_C_and_1_bar": -195, "desorption": {"log10_prefactor_per_second_at_400_C": 18.1, "arrhenius_activation_energy_eV_at_400_C": {"r²SCAN+rVV10": 6.63, "rev-vdW-DF2": 6.11, "optB88-vdW": 6.08}, "log10_rate_constant_per_second": {"r²SCAN+rVV10": [-45.9, -31.6, -22.6], "rev-vdW-DF2": [-40.8, -27.7, -19.4], "optB88-vdW": [-40.6, -27.5, -19.2], "spread": [5.3, 4.1, 3.4]}}, "log10_share_of_sites_taken_if_it_did_not_react": {"r²SCAN+rVV10": [0.0, 0.0, 0.0], "rev-vdW-DF2": [0.0, 0.0, 0.0], "optB88-vdW": [0.0, 0.0, 0.0], "spread": [0.0, 0.0, 0.0]}}, "reactions": [{"equation": "MoCl₅ → MoCl₄* + Cl*, where the product has changes beyond this equation (1 more Cl parted from the Mo)"}, {"equation": "MoCl₅ → its products* (Mo–Cl parted)", "note": "No barrier was found on the path to its product, so its rate is an upper limit.", "vibrations": "estimated", "log10_chance_that_a_colliding_molecule_reacts_before_it_leaves": {"r²SCAN+rVV10": [0.0, 0.0, 0.0], "rev-vdW-DF2": [0.0, 0.0, 0.0], "optB88-vdW": [0.0, 0.0, 0.0], "spread": [0.0, 0.0, 0.0]}, "log10_rate_per_site_per_second_if_it_were_the_only_reaction": {"r²SCAN+rVV10": [4.1, 4.1, 4.0], "rev-vdW-DF2": [4.1, 4.1, 4.0], "optB88-vdW": [4.1, 4.1, 4.0], "spread": [0.0, 0.0, 0.0]}}]}}, "run_times": ["annealing of the layer with the learned potential PET-MAD and D3(BJ), 2 runs (148 to 178 atoms): 288 to 690 s each on 16 vCPUs (AMD EPYC, Intel Xeon).", "search for the precursor's poses on the layer with the learned potential PET-MAD and D3(BJ), 2 runs (154 to 184 atoms): 703 to 1,123 s each on 16 vCPUs (AMD EPYC, Intel Xeon).", "search for the precursor's reaction in the layer with the learned potential PET-MAD and D3(BJ), 2 runs (154 to 184 atoms): 2,991 to 3,881 s each on 16 vCPUs (AMD EPYC, Intel Xeon).", "r²SCAN+rVV10 relaxation of a molecule in the DFT code, with the learned potential PET-MAD choosing the steps (6 atoms): 102 s on 8 vCPUs (AMD EPYC).", "r²SCAN+rVV10 single point of a molecule in the DFT code, with a search for lower electronic states (6 atoms): 49 s on 8 vCPUs (AMD EPYC).", "r²SCAN+rVV10 relaxation, with the learned potential PET-MAD choosing the steps, 7 runs (154 to 184 atoms): 479 to 1,082 s each on 32 vCPUs (AMD EPYC, Intel Xeon).", "anneals by molecular dynamics, and relaxations with a learned potential, and not DFT, 3 runs (154 to 184 atoms): 62 to 230 s each on one shared H100.", "r²SCAN+rVV10 single point, with a search for lower electronic states, 6 runs (154 to 184 atoms): 357 to 1,190 s each on 32 vCPUs (AMD EPYC, Intel Xeon).", "r²SCAN+rVV10 relaxation, with the learned potential PET-MAD choosing the steps, 3 runs (148 to 178 atoms): 59 to 491 s each on 16 vCPUs (AMD EPYC, Intel Xeon).", "r²SCAN+rVV10 single point, with a search for lower electronic states, 3 runs (148 to 178 atoms): 1,138 to 2,033 s each on 16 vCPUs (AMD EPYC, Intel Xeon).", "rev-vdW-DF2 single point, with a search for lower electronic states, 6 runs (148 to 184 atoms): 503 to 1,716 s each on 16 vCPUs (AMD EPYC, Intel Xeon).", "optB88-vdW single point, with a search for lower electronic states, 6 runs (148 to 184 atoms): 496 to 1,596 s each on 16 vCPUs (AMD EPYC, Intel Xeon).", "rev-vdW-DF2 single point of a molecule in the DFT code, with a search for lower electronic states (6 atoms): 35 s on 8 vCPUs (AMD EPYC).", "optB88-vdW single point of a molecule in the DFT code, with a search for lower electronic states (6 atoms): 52 s on 8 vCPUs (AMD EPYC).", "rev-vdW-DF2 single point, with a search for lower electronic states, 3 runs (154 to 184 atoms): 212 to 302 s each on 32 vCPUs (AMD EPYC).", "optB88-vdW single point, with a search for lower electronic states, 3 runs (154 to 184 atoms): 199 to 229 s each on 32 vCPUs (AMD EPYC).", "r²SCAN+rVV10 search for a saddle in the DFT code, with the learned potential PET-MAD choosing the steps, 2 runs (154 atoms): 1,895 to 2,072 s each on 32 vCPUs (AMD EPYC)."]}